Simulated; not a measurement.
{"formula": "Ca4Al5Si6", "space_group": "Cmc2_1", "property": "electric field gradients and quadrupole couplings", "method": {"name": "r²SCAN", "program": "dft", "known_error": "In our tests on 74 crystals, 83 quadrupole couplings of various elements lay typically 10% from the measured ones, and within 25% four times in five, though small ones can be far off."}, "notes": ["The gradients are for atoms at rest. Vzz is the tensor's principal value of largest size. A coupling is the size of eQVzz/h, for the isotope's tabulated quadrupole moment Q (Stone, IAEA, INDC(NDS)-0833, 2021). A site's number counts its element's sites in the structure's order."], "caution": "Some of these results are doubtful; see the notes after them.", "structure": {"cell": {"a": 4.325, "b": 18.753, "c": 15.428}, "sites": [["Ca", "4a", 0, 0.0066, 0], ["Ca", "4a", 0, 0.028, 0.2687], ["Ca", "4a", 0, 0.1693, 0.8096], ["Ca", "4a", 0, 0.1758, 0.4451], ["Al", "4a", 0, 0.144, 0.1295], ["Al", "4a", 0, 0.2973, 0.1273], ["Al", "4a", 0, 0.3484, 0.7673], ["Al", "4a", 0, 0.3564, 0.4857], ["Al", "4a", 0, 0.4337, 0.1847], ["Si", "4a", 0, 0.1199, 0.6243], ["Si", "4a", 0, 0.2157, 0.9957], ["Si", "4a", 0, 0.2215, 0.2605], ["Si", "4a", 0, 0.4314, 0.6305], ["Si", "4a", 0, 0.432, 0.8959], ["Si", "4a", 0, 0.4439, 0.3559]], "relaxed_in": "r²SCAN", "starting_structure": "a calculated one from the Alexandria database"}, "values": {"sites": {"Ca1": {"Vzz_1e21_V_per_m2": -0.48, "asymmetry": 0.14, "isotope": "43Ca", "quadrupole_coupling_size_MHz": 0.47, "highest_NQR_line_MHz": 0.1}, "Ca2": {"Vzz_1e21_V_per_m2": 0.99, "asymmetry": 0.93, "isotope": "43Ca", "quadrupole_coupling_size_MHz": 0.98, "highest_NQR_line_MHz": 0.191}, "Ca3": {"Vzz_1e21_V_per_m2": 1.05, "asymmetry": 0.47, "isotope": "43Ca", "quadrupole_coupling_size_MHz": 1.04, "highest_NQR_line_MHz": 0.218}, "Ca4": {"Vzz_1e21_V_per_m2": 1.01, "asymmetry": 0.71, "isotope": "43Ca", "quadrupole_coupling_size_MHz": 1.0, "highest_NQR_line_MHz": 0.203}, "Al1": {"Vzz_1e21_V_per_m2": 1.82, "asymmetry": 0.38, "Vzz_axis": "along a", "isotope": "27Al", "quadrupole_coupling_size_MHz": 6.46, "highest_NQR_line_MHz": 1.89}, "Al2": {"Vzz_1e21_V_per_m2": 1.67, "asymmetry": 0.55, "Vzz_axis": "along a", "isotope": "27Al", "quadrupole_coupling_size_MHz": 5.91, "highest_NQR_line_MHz": 1.68}, "Al3": {"Vzz_1e21_V_per_m2": 1.56, "asymmetry": 0.58, "Vzz_axis": "at 60° to its shortest bond (to Si)", "isotope": "27Al", "quadrupole_coupling_size_MHz": 5.53, "highest_NQR_line_MHz": 1.57}, "Al4": {"Vzz_1e21_V_per_m2": 1.07, "asymmetry": 0.21, "Vzz_axis": "towards a neighbouring Si", "isotope": "27Al", "quadrupole_coupling_size_MHz": 3.78, "highest_NQR_line_MHz": 1.12}, "Al5": {"Vzz_1e21_V_per_m2": 1.11, "asymmetry": 0.23, "Vzz_axis": "at 84° to its shortest bond (to Si)", "isotope": "27Al", "quadrupole_coupling_size_MHz": 3.95, "highest_NQR_line_MHz": 1.17}, "Si1": {"Vzz_1e21_V_per_m2": -4.17, "asymmetry": 0.81}, "Si2": {"Vzz_1e21_V_per_m2": -1.62, "asymmetry": 0.19}, "Si3": {"Vzz_1e21_V_per_m2": -1.34, "asymmetry": 0.13}, "Si4": {"Vzz_1e21_V_per_m2": 0.63, "asymmetry": 0.16}, "Si5": {"Vzz_1e21_V_per_m2": -3.77, "asymmetry": 0.98}, "Si6": {"Vzz_1e21_V_per_m2": -3.57, "asymmetry": 0.3}}}, "ground_state": {"method": "r²SCAN", "program": "dft", "energy_above_hull_meV_per_atom": 56, "magnetic_order": "none"}, "notes_on_the_results": {"notes": ["By Löwdin's projections, Al1's p orbital along the axis of Vzz holds 0.59 electrons, and the two across it 0.68 each on average; Al2's p orbital along the axis of Vzz holds 0.61 electrons, and the two across it 0.66 each on average; Al3's p orbital along the axis of Vzz holds 0.63 electrons, and the two across it 0.70 each on average. These counts move charge from anions to cations, so they compare only between sites with like neighbours, and to about 0.03 electron. In our tests an imbalance of under 0.2 electron followed the gradient poorly.", "At Ca1, Ca2, Ca3, Ca4, Si1, Si2, Si3, Si4, Si5 and Si6, a coarser mesh of k-points may change the gradient by up to a quarter, or by 0.04 × 10²¹ V/m² where it is small.", "Where the asymmetry is near 1, Vzz's sign and axis say little."]}, "run_times": {"this_property": ["r²SCAN single point with electric field gradients, 2 runs (30 atoms): 17 s (96 k-points) and 29 s (180 k-points) on 16 vCPUs (AMD EPYC).", "r²SCAN single point (30 atoms, 160 k-points): 40 s on 16 vCPUs (AMD EPYC).", "Together these used 23 vCPU-minutes."]}}